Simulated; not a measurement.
{"material": "amorphous SiO₂/largely crystalline HfO₂ with an oxide layer of 50% Ce and 50% Gd, at 10.9×10¹⁴ cations/cm²", "family": "thinner and thicker dipole layers between amorphous silica and largely crystalline hafnia", "design": {"dopant": "Ce", "codopant": "Gd", "share": 50, "cations": 12}, "added_cations_1e14_per_cm2": {"Ce": 5.44, "Gd": 5.44}, "method": "Learned potentials made this structure. NEP89 quenched the two films, and PET-MAD relaxed them, and then, with every mass set to 25 u, melted the middle of the stack at 5000 K, held it at 3200 K for 4.5 ps, cooled it to 1400 K in 9 ps and then to 100 K, and relaxed it. r²SCAN in VASP at 420 eV (PAW, Γ point, dipole correction) then relaxed it for up to 12 steps, towards 0.12 eV/Å. Atoms tagged 0 stayed where the potentials put them, and those tagged 2 moved as one body. A threshold shift is the vacuum step of a blank, which is the same stack with a layer of HfO₂, less this stack's. The learned potential is poor for open 4f shells, so it melted Y in place of Gd, and only the DFT relaxation tells the two apart. There Gd is trivalent, with its 4f electrons held in the core, so their levels are left out of the gap. Our DFT code has no PAW file of Eu, Gd or Yb with 4f in the core, so VASP calculated these cells. The undoped ones are our DFT code's. The blank's layer has as many cations as this one. What HSE06 adds to the blank is taken from a blank with eight. No cell was tested for whether bonds still join the silica to the hafnia.", "check_against_measurements": "At this dose the method failed its check. With La, Al and Y, mean shifts from the blank were 0.37 V off, where predicting no shift gives 0.29, though the three came out in the measured order. From the stack with no layer, which wasn't the check's zero, they were 0.20 V off. The measured values were interpolated or scaled from other doses, and the other elements and quantities are unchecked at this one. No measured shift was compared for Ce. Measured with Gd alone, in other stacks: about −0.35 V from a cap of unknown dose, though +0.11 V without the gate's silicon overlayer (Caraveo-Frescas et al., Applied Physics Letters, 2012).", "limits": "There is no silicon channel, gate metal or fixed charge, and the layer was put at the interface by hand. The potentials have no explicit long-range electrostatics. PET-MAD's energies favour large dipoles more than r²SCAN's do, so it probably exaggerates differences between layers. The slab's free faces can set its gap. The melt's height is fixed by an assumed volume for each oxide, which the added thickness mostly repeats.", "note": "This is one small glass. Its step scatters from glass to glass by 0.6 to 1.2 V, depending on the layer, so only the mean of many is a prediction. A state's shares are of its weight inside VASP's PAW spheres, and another division would give other shares.", "zero_of_the_shifts": "The blank only adds HfO₂ to HfO₂, which should shift nothing, yet its vacuum step lies 0.41 ± 0.05 V from that of the stack with no layer, for an unknown cause. So the zero of these shifts is unsure by about that much, and those from the blank were mostly more negative than the measured ones.", "threshold_shift_of_all_cells_V": {"mean": -0.702, "standard_error": 0.07, "cells": 125, "mean_from_the_stack_with_no_layer": -0.285}, "r2SCAN": {"vacuum_step_hafnia_less_silica_eV": -0.446, "slab_gap_eV": 1.366, "highest_filled_state_shares": {"O": 0.95, "Si": 0.0, "Hf": 0.05, "Gd": 0.0, "Ce": 0.0}, "lowest_empty_state_shares": {"O": 0.0, "Si": 0.0, "Hf": 0.0, "Gd": 0.0, "Ce": 1.0}, "threshold_shift_V": -1.641, "largest_force_left_eV_per_angstrom": 0.643, "dopants": {"Ce": {"effective_coordination_number": 4.22, "oxygen_bond_angstrom": 2.18, "share_of_its_oxygens_on_Si": 0.36, "share_of_its_oxygens_on_Hf": 0.44}, "Gd": {"effective_coordination_number": 5.72, "oxygen_bond_angstrom": 2.296, "share_of_its_oxygens_on_Si": 0.38, "share_of_its_oxygens_on_Hf": 0.45}}, "Si_O_Si_bridges": 41, "oxygens_on_one_Si": 14, "O_O_bonds": 0}, "structure_from_the_learned_potentials": {"cell_angstrom": [10.5, 10.5, 31.0], "elements": "O O Si O Si O O O O O Si Si O O O O O O O Si O O Si O O O O O Si O O O O Si O Si O Si O O Si O O O Si O O O Si O Si Si Si Si Si O O O O O O O O O Si Si Si Si O Si O Si O O O Hf O O O O O O O Hf Hf O O O O O Hf Hf O O O O O O Hf Hf O O Hf O Hf O O Hf Hf O Hf Hf O O Hf O Hf O O Hf O O O O O O Hf O Hf O O Hf O O O Hf O Hf Hf O O Hf Hf O Gd Ce Ce O Ce O Ce O O O O Gd O O Gd O O O O O O O O O Ce O Gd O Ce O Gd O Gd", "tags": "111011001000011111000100110010101011101010011011010000000011000001111111212212121112222111212211112111111221122112221222212122221122111211222112111111111111111111111111111111111", "positions_angstrom": [[2.124, 3.303, 12.138], [10.256, 4.716, 9.686], [1.249, 0.652, 9.343], [2.556, 7.418, 8.794], [1.922, 1.678, 12.045], [9.238, 7.917, 19.681], [2.048, 0.667, 7.967], [3.734, 3.728, 6.034], [1.303, 9.622, 9.902], [0.396, 8.59, 7.75], [4.088, 7.032, 8.444], [5.14, 9.681, 6.915], [4.251, 5.845, 7.356], [0.324, 1.349, 12.457], [8.49, 3.537, 15.581], [8.74, 2.133, 10.968], [0.233, 7.292, 9.979], [10.001, 8.585, 15.745], [7.866, 5.01, 7.644], [4.957, 4.532, 6.718], [5.914, 10.472, 8.116], [8.157, 0.01, 9.488], [1.022, 4.642, 8.607], [4.654, 8.32, 7.654], [8.92, 6.282, 11.553], [6.335, 8.918, 10.263], [7.579, 8.41, 7.945], [7.849, 2.363, 8.384], [9.462, 2.29, 12.409], [9.134, 9.117, 5.873], [8.884, 0.959, 15.922], [1.551, 3.405, 7.695], [6.94, 4.206, 10.017], [1.189, 8.236, 9.098], [6.445, 1.896, 15.168], [10.271, 5.972, 10.765], [6.452, 6.899, 11.968], [7.139, 3.821, 8.464], [3.893, 2.276, 15.271], [9.204, 5.132, 5.502], [2.28, 4.707, 11.365], [6.347, 9.361, 5.839], [3.873, 10.435, 6.242], [2.256, 4.742, 9.713], [8.04, 2.068, 15.059], [7.524, 7.031, 5.758], [3.61, 5.423, 11.895], [2.04, 1.505, 10.433], [2.306, 0.413, 6.384], [2.869, 0.778, 12.912], [7.704, 5.474, 6.096], [7.001, 9.549, 8.94], [0.225, 5.644, 5.889], [2.143, 3.384, 6.154], [7.676, 8.526, 6.32], [5.615, 3.677, 7.935], [6.231, 4.824, 5.689], [2.024, 1.841, 5.65], [4.96, 6.747, 9.8], [10.297, 1.312, 9.047], [0.423, 7.21, 5.433], [0.58, 5.734, 7.483], [1.295, 9.807, 5.718], [1.266, 4.502, 5.324], [0.193, 8.676, 6.158], [5.426, 7.822, 10.994], [7.999, 7.045, 12.684], [8.744, 1.507, 9.466], [1.005, 5.672, 11.834], [8.916, 0.778, 17.589], [3.243, 4.106, 17.492], [5.256, 3.031, 14.843], [9.132, 6.855, 23.841], [1.801, 0.589, 15.908], [7.382, 9.608, 25.614], [5.635, 8.319, 25.235], [0.396, 2.944, 21.777], [2.136, 4.335, 23.651], [3.917, 0.209, 21.945], [3.886, 1.925, 25.673], [9.246, 5.948, 16.52], [5.193, 9.834, 16.312], [7.392, 8.171, 21.574], [9.138, 3.076, 25.239], [0.384, 0.491, 24.14], [5.64, 4.327, 23.654], [0.388, 1.925, 25.668], [5.726, 0.095, 19.946], [2.016, 2.669, 19.824], [10.333, 1.458, 18.093], [9.133, 8.32, 25.233], [9.088, 9.249, 21.521], [3.879, 9.609, 25.609], [7.383, 7.167, 25.661], [3.854, 5.477, 21.976], [3.839, 6.798, 18.066], [3.944, 8.177, 21.764], [7.379, 5.419, 21.87], [7.384, 5.736, 24.134], [7.421, 1.501, 20.392], [7.335, 0.208, 22.02], [2.086, 0.192, 20.047], [5.665, 9.264, 21.533], [7.4, 2.934, 21.825], [2.155, 9.322, 21.548], [3.881, 7.169, 25.66], [3.884, 4.364, 25.606], [2.106, 4.097, 21.469], [0.358, 1.446, 20.356], [0.38, 9.61, 25.605], [3.882, 5.738, 24.134], [9.363, 7.824, 17.488], [9.39, 5.295, 19.826], [7.388, 1.923, 25.676], [3.885, 0.491, 24.147], [0.386, 4.366, 25.602], [3.84, 6.757, 20.215], [5.638, 9.578, 23.656], [2.135, 6.857, 23.837], [5.638, 3.073, 25.241], [2.137, 1.605, 23.852], [9.132, 2.752, 20.012], [5.634, 6.851, 23.844], [0.329, 8.203, 21.737], [2.132, 9.581, 23.651], [9.136, 4.33, 23.651], [2.137, 3.077, 25.237], [5.637, 1.602, 23.859], [3.783, 1.449, 20.237], [0.414, 0.226, 22.017], [9.135, 1.606, 23.855], [7.386, 0.488, 24.148], [0.387, 5.493, 21.963], [0.653, 3.995, 16.654], [3.806, 2.945, 21.664], [2.133, 8.321, 25.23], [5.538, 7.985, 19.78], [5.603, 4.068, 21.567], [0.383, 5.74, 24.129], [7.389, 4.364, 25.609], [9.128, 9.58, 23.654], [9.147, 4.132, 21.548], [0.452, 6.78, 20.244], [0.384, 7.17, 25.656], [7.318, 6.53, 19.875], [2.271, 5.93, 17.139], [6.056, 9.393, 17.942], [7.249, 4.709, 18.045], [10.227, 4.972, 14.726], [9.776, 3.759, 12.928], [2.155, 2.209, 17.122], [0.891, 8.728, 13.079], [8.522, 9.724, 17.736], [2.117, 5.423, 19.92], [7.291, 7.444, 17.549], [9.239, 3.872, 18.006], [1.556, 5.986, 14.808], [0.6, 6.981, 18.125], [5.299, 3.653, 18.109], [7.642, 1.632, 18.175], [8.415, 8.553, 13.0], [7.967, 6.098, 13.993], [4.196, 8.318, 11.842], [5.669, 2.618, 20.042], [4.006, 1.63, 18.205], [9.112, 0.222, 20.164], [5.516, 4.266, 15.885], [8.517, 1.568, 13.552], [2.608, 7.428, 13.202], [5.504, 3.519, 13.331], [3.582, 0.081, 14.831], [3.386, 8.315, 14.731], [9.976, 9.739, 14.085], [5.353, 5.232, 19.904], [5.707, 4.722, 11.627], [2.16, 7.942, 20.062], [7.112, 5.739, 16.085]]}, "structure_after_r2SCAN": {"cell_angstrom": [10.5, 10.5, 31.0], "elements": "O O Si O Si O O O O O Si Si O O O O O O O Si O O Si O O O O O Si O O O O Si O Si O Si O O Si O O O Si O O O Si O Si Si Si Si Si O O O O O O O O O Si Si Si Si O Si O Si O O O Hf O O O O O O O Hf Hf O O O O O Hf Hf O O O O O O Hf Hf O O Hf O Hf O O Hf Hf O Hf Hf O O Hf O Hf O O Hf O O O O O O Hf O Hf O O Hf O O O Hf O Hf Hf O O Hf Hf O Gd Ce Ce O Ce O Ce O O O O Gd O O Gd O O O O O O O O O Ce O Gd O Ce O Gd O Gd", "tags": "111011001000011111000100110010101011101010011011010000000011000001111111212212121112222111212211112111111221122112221222212122221122111211222112111111111111111111111111111111111", "positions_angstrom": [[2.065, 3.336, 12.115], [10.265, 4.689, 9.681], [1.202, 0.647, 9.298], [2.556, 7.418, 8.794], [1.911, 1.719, 11.954], [8.986, 7.769, 19.422], [2.048, 0.667, 7.967], [3.734, 3.728, 6.034], [1.3, 9.632, 9.901], [0.396, 8.59, 7.75], [4.088, 7.032, 8.444], [5.14, 9.681, 6.915], [4.251, 5.845, 7.356], [0.347, 1.33, 12.454], [8.258, 3.428, 15.355], [8.816, 2.122, 10.875], [0.228, 7.293, 9.974], [9.93, 8.498, 15.729], [7.866, 5.01, 7.644], [4.957, 4.532, 6.718], [5.914, 10.472, 8.116], [8.154, -0.013, 9.51], [1.022, 4.642, 8.607], [4.654, 8.32, 7.654], [8.904, 6.241, 11.487], [6.258, 8.979, 10.246], [7.579, 8.41, 7.945], [7.849, 2.363, 8.384], [9.466, 2.234, 12.335], [9.134, 9.117, 5.873], [8.712, 0.839, 15.754], [1.551, 3.405, 7.695], [6.986, 4.228, 10.01], [1.189, 8.236, 9.098], [6.272, 1.7, 14.958], [10.272, 5.956, 10.735], [6.474, 7.012, 11.918], [7.139, 3.821, 8.464], [3.674, 2.029, 15.09], [9.204, 5.132, 5.502], [2.303, 4.709, 11.328], [6.347, 9.361, 5.839], [3.873, 10.435, 6.242], [2.272, 4.766, 9.687], [7.858, 1.929, 14.872], [7.524, 7.031, 5.758], [3.645, 5.397, 11.873], [1.897, 1.624, 10.341], [2.306, 0.413, 6.384], [2.976, 0.839, 12.663], [7.704, 5.474, 6.096], [7.001, 9.549, 8.94], [0.225, 5.644, 5.889], [2.143, 3.384, 6.154], [7.676, 8.526, 6.32], [5.615, 3.677, 7.935], [6.231, 4.824, 5.689], [2.024, 1.841, 5.65], [4.938, 6.776, 9.816], [10.255, 1.231, 8.883], [0.423, 7.21, 5.433], [0.58, 5.734, 7.483], [1.295, 9.807, 5.718], [1.266, 4.502, 5.324], [0.193, 8.676, 6.158], [5.381, 7.875, 10.997], [8.016, 7.05, 12.616], [8.75, 1.473, 9.401], [1.032, 5.697, 11.792], [8.653, 0.618, 17.425], [2.989, 3.945, 17.23], [5.034, 2.78, 14.632], [8.826, 6.64, 23.538], [1.417, 0.424, 15.528], [7.077, 9.393, 25.312], [5.329, 8.104, 24.932], [0.109, 2.754, 21.502], [1.831, 4.12, 23.348], [3.634, 0.013, 21.637], [3.58, 1.71, 25.371], [8.964, 5.83, 16.333], [4.925, 9.765, 16.089], [7.115, 8.005, 21.287], [8.833, 2.862, 24.936], [0.078, 0.276, 23.838], [5.334, 4.112, 23.352], [0.082, 1.71, 25.365], [5.499, -0.118, 19.644], [1.719, 2.481, 19.548], [10.107, 1.258, 17.881], [8.827, 8.105, 24.93], [8.814, 9.08, 21.237], [3.574, 9.394, 25.306], [7.078, 6.953, 25.359], [3.553, 5.275, 21.7], [3.671, 6.647, 17.856], [3.644, 7.994, 21.51], [7.07, 5.206, 21.602], [7.078, 5.521, 23.832], [7.128, 1.308, 20.141], [7.041, 0.016, 21.732], [1.782, 0.003, 19.786], [5.378, 9.082, 21.257], [7.098, 2.745, 21.544], [1.854, 9.119, 21.266], [3.576, 6.955, 25.358], [3.578, 4.15, 25.304], [1.799, 3.906, 21.198], [0.065, 1.262, 20.1], [0.074, 9.396, 25.303], [3.577, 5.524, 23.832], [9.084, 7.688, 17.317], [9.103, 5.122, 19.593], [7.082, 1.708, 25.373], [3.579, 0.276, 23.844], [0.08, 4.151, 25.3], [3.557, 6.563, 20.016], [5.332, 9.363, 23.354], [1.829, 6.643, 23.534], [5.333, 2.859, 24.939], [1.831, 1.391, 23.55], [8.846, 2.563, 19.784], [5.328, 6.637, 23.542], [0.043, 8.012, 21.458], [1.826, 9.366, 23.348], [8.831, 4.116, 23.349], [1.831, 2.862, 24.934], [5.332, 1.387, 23.557], [3.449, 1.269, 20.0], [0.093, 0.018, 21.721], [8.829, 1.391, 23.552], [7.08, 0.274, 23.845], [0.102, 5.292, 21.677], [0.42, 3.854, 16.393], [3.484, 2.758, 21.393], [1.827, 8.107, 24.928], [5.227, 7.796, 19.557], [5.294, 3.847, 21.309], [0.078, 5.526, 23.826], [7.083, 4.149, 25.307], [8.822, 9.366, 23.352], [8.849, 3.935, 21.288], [0.175, 6.587, 20.004], [0.079, 6.955, 25.354], [7.019, 6.341, 19.63], [2.074, 5.866, 16.947], [5.729, 9.178, 17.71], [6.975, 4.58, 17.791], [10.011, 4.904, 14.631], [9.743, 3.719, 12.819], [1.917, 2.102, 16.892], [1.438, 8.995, 13.477], [8.197, 9.577, 17.508], [1.846, 5.244, 19.65], [7.004, 7.327, 17.312], [8.966, 3.71, 17.778], [1.339, 5.996, 14.728], [0.295, 6.736, 17.9], [5.065, 3.423, 17.857], [7.409, 1.556, 17.935], [8.626, 8.456, 13.006], [7.797, 5.94, 13.786], [4.164, 8.308, 11.907], [5.347, 2.375, 19.822], [3.669, 1.391, 17.962], [8.814, 0.05, 19.869], [5.273, 4.059, 15.626], [8.453, 1.501, 13.396], [2.648, 7.176, 13.234], [5.318, 3.281, 13.13], [3.279, -0.209, 14.516], [3.551, 7.875, 14.79], [10.157, 9.813, 14.189], [5.04, 5.008, 19.657], [5.843, 4.727, 11.691], [1.882, 7.74, 19.791], [6.791, 5.641, 15.838]]}, "run_times": ["melt and quench of 2 cells with the learned potential PET-MAD, 64 runs (177 atoms): 2,506 to 5,642 s each on 4 vCPUs (AMD EPYC, Intel Xeon).", "r²SCAN relaxation in VASP, 128 runs (177 atoms): 2,319 to 20,330 s each on 16 vCPUs (AMD EPYC, Intel Xeon).", "HSE06 single point in VASP, 4 runs (177 atoms): 1,984 to 5,320 s each on 16 vCPUs (AMD EPYC)."]}